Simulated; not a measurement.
{"material": "amorphous SiO₂/largely crystalline HfO₂ with an oxide layer of 50% Eu and 50% La", "family": "dipole layers between amorphous silica and largely crystalline hafnia", "design": {"dopant": "La", "codopant": "Eu", "share": 50}, "added_cations_1e14_per_cm2": {"Eu": 3.63, "La": 3.63}, "method": "Learned potentials made this structure. NEP89 quenched the two films, and PET-MAD relaxed them, and then, with every mass set to 25 u, melted the middle of the stack at 5000 K, held it at 3200 K for 4.5 ps, cooled it to 1400 K in 9 ps and then to 100 K, and relaxed it. r²SCAN in VASP at 420 eV (PAW, Γ point, dipole correction) then relaxed it for up to 12 steps, towards 0.12 eV/Å. Atoms tagged 0 stayed where the potentials put them, and those tagged 2 moved as one body. A threshold shift is the vacuum step of a blank, which is the same stack with a layer of HfO₂, less this stack's. The learned potential is poor for open 4f shells, so it melted Y in place of Eu, and only the DFT relaxation tells the two apart. There Eu is trivalent, with its 4f electrons held in the core, so their levels are left out of the gap. Our DFT code has no PAW file of Eu, Gd or Yb with 4f in the core, so VASP calculated these cells. The undoped ones are our DFT code's.", "check_against_measurements": "This method missed its check: for six elements, differences between mean shifts were 0.32 V off, where 0.25 was allowed and predicting no change gives 0.44. That supports a large change's direction, and not its size. The other quantities are unchecked. No measured shift was compared for Eu.", "limits": "There is no silicon channel, gate metal or fixed charge, and the layer was put at the interface by hand. The potentials have no explicit long-range electrostatics. PET-MAD's energies favour large dipoles more than r²SCAN's do, so it probably exaggerates differences between layers. The slab's free faces can set its gap. The melt's height is fixed by an assumed volume for each oxide, which the added thickness mostly repeats.", "note": "This is one small glass. Its step scatters from glass to glass by 0.6 to 1.2 V, depending on the layer, so only the mean of many is a prediction. A state's shares are of its weight inside VASP's PAW spheres, and another division would give other shares.", "zero_of_the_shifts": "The blank only adds HfO₂ to HfO₂, which should shift nothing, yet its vacuum step lies 0.26 ± 0.05 V from that of the stack with no layer, for an unknown cause. So the zero of these shifts is unsure by about that much, and those from the blank were mostly more negative than the measured ones.", "threshold_shift_of_all_cells_V": {"mean": -0.536, "standard_error": 0.068, "cells": 127, "mean_from_the_stack_with_no_layer": -0.275}, "r2SCAN": {"vacuum_step_hafnia_less_silica_eV": -0.965, "slab_gap_eV": 4.237, "highest_filled_state_shares": {"O": 0.88, "Si": 0.0, "Hf": 0.06, "Eu": 0.06, "La": 0.01}, "lowest_empty_state_shares": {"O": 0.14, "Si": 0.0, "Hf": 0.83, "Eu": 0.01, "La": 0.01}, "threshold_shift_V": -0.643, "largest_force_left_eV_per_angstrom": 0.255, "dopants": {"Eu": {"effective_coordination_number": 5.72, "oxygen_bond_angstrom": 2.311, "share_of_its_oxygens_on_Si": 0.28, "share_of_its_oxygens_on_Hf": 0.56}, "La": {"effective_coordination_number": 5.54, "oxygen_bond_angstrom": 2.462, "share_of_its_oxygens_on_Si": 0.4, "share_of_its_oxygens_on_Hf": 0.5}}, "Si_O_Si_bridges": 44, "oxygens_on_one_Si": 8, "O_O_bonds": 0}, "structure_from_the_learned_potentials": {"cell_angstrom": [10.5, 10.5, 29.0], "elements": "O O O Si O Si O Si O O O Si Si O Si O Si O O Si O O O Si Si O O O Si Si O Si O Si O Si O Si O Si O O Si O Si O O O O Si O O O O O O O O O O Si O Si O Si O O O O O Si O Hf Hf O Hf O O O O O O Hf O Hf Hf O Hf O Hf O O O O O Hf Hf Hf O O Hf O Hf O O O O Hf Hf O O O Hf O O O Hf O O Hf O O O Hf O O O O O O Hf O Hf O O O Hf O O Hf O O Hf O O O O Eu O O Eu Eu Eu La O O O La O O O La La O", "tags": "11101001101000111110100100000011100101010110010010110101001111001000111022211212212212111122111211121212112121212212112221222121211121221212122111111111111111111111", "positions_angstrom": [[9.11, 5.23, 12.164], [0.978, 9.572, 10.456], [4.605, 0.163, 9.644], [3.048, 6.274, 8.293], [8.672, 1.348, 15.344], [3.704, 4.766, 5.828], [3.866, 1.414, 7.339], [5.737, 9.828, 10.494], [9.328, 7.907, 11.269], [5.513, 8.206, 5.214], [5.73, 6.613, 10.299], [8.765, 9.824, 6.146], [5.03, 0.634, 8.155], [2.208, 0.648, 5.39], [9.928, 6.704, 12.243], [6.767, 0.449, 11.003], [5.686, 7.452, 8.858], [9.178, 0.014, 11.87], [8.889, 1.776, 9.5], [8.962, 6.721, 6.337], [3.565, 6.848, 11.842], [8.94, 5.704, 7.617], [10.147, 10.12, 5.302], [2.284, 4.362, 13.779], [7.987, 1.631, 8.133], [7.657, 6.452, 5.367], [0.04, 3.918, 8.774], [5.44, 9.821, 7.264], [5.764, 9.775, 5.657], [8.961, 4.293, 8.414], [5.196, 8.884, 11.712], [7.843, 0.967, 12.108], [0.889, 1.313, 9.099], [3.611, 1.467, 5.738], [2.461, 5.691, 5.225], [5.152, 7.172, 11.76], [8.666, 0.412, 7.336], [8.91, 3.836, 11.349], [1.766, 6.825, 7.472], [0.574, 10.197, 8.934], [6.324, 6.992, 7.411], [8.256, 4.333, 9.9], [2.363, 5.879, 11.325], [6.371, 1.542, 8.206], [6.106, 6.777, 5.805], [10.357, 3.062, 11.137], [8.414, 3.063, 7.484], [5.112, 5.533, 5.402], [2.178, 6.076, 18.203], [1.471, 6.856, 5.863], [6.397, 8.824, 9.394], [9.519, 9.692, 9.25], [4.819, 0.511, 5.062], [0.904, 6.497, 11.592], [8.879, 8.308, 6.742], [1.685, 2.934, 14.293], [3.632, 4.993, 7.449], [3.628, 3.132, 5.416], [9.815, 7.236, 13.728], [2.445, 4.481, 12.154], [9.829, 9.374, 10.834], [5.881, 6.836, 13.152], [1.202, 9.896, 5.808], [1.726, 8.403, 5.329], [7.092, 1.398, 15.046], [1.096, 9.805, 7.413], [4.09, 7.516, 8.492], [7.354, 10.024, 5.329], [6.224, 2.746, 15.053], [2.598, 5.686, 9.73], [10.411, 2.486, 9.614], [10.402, 6.494, 5.596], [4.26, 9.426, 23.504], [9.517, 9.422, 23.516], [5.407, 0.673, 23.938], [3.415, 9.391, 19.754], [2.023, 2.4, 18.29], [0.481, 2.421, 22.12], [2.077, 9.481, 18.26], [5.732, 5.925, 22.119], [5.403, 4.176, 23.934], [7.156, 7.714, 20.211], [4.256, 5.923, 23.504], [8.263, 2.422, 21.933], [5.992, 0.616, 18.483], [1.598, 0.673, 22.402], [7.118, 4.141, 20.28], [0.642, 7.69, 18.579], [9.98, 2.498, 18.172], [8.478, 5.943, 19.8], [0.484, 9.423, 22.121], [8.258, 5.925, 21.933], [4.494, 7.433, 19.522], [9.626, 4.209, 20.014], [4.482, 0.634, 20.019], [1.593, 7.672, 22.398], [5.941, 4.006, 18.458], [3.332, 2.342, 19.78], [0.894, 4.36, 16.607], [2.967, 0.678, 23.877], [0.637, 0.767, 18.548], [0.16, 7.668, 23.932], [3.242, 5.906, 19.882], [5.403, 7.674, 23.935], [5.367, 7.275, 16.405], [7.127, 0.614, 20.214], [8.221, 0.674, 23.895], [6.069, 7.753, 18.189], [4.258, 2.423, 23.506], [7.073, 0.619, 13.532], [3.006, 5.92, 21.915], [1.902, 4.202, 20.242], [1.594, 4.171, 22.399], [3.012, 9.434, 21.917], [4.93, 4.657, 16.875], [5.738, 9.426, 22.125], [8.558, 2.472, 19.81], [7.011, 5.836, 18.315], [2.963, 4.175, 23.873], [9.515, 2.419, 23.516], [0.478, 5.92, 22.116], [1.546, 5.649, 14.429], [8.218, 7.674, 23.89], [6.848, 4.174, 22.415], [0.16, 4.17, 23.934], [4.811, 9.481, 18.171], [3.01, 2.421, 21.916], [9.664, 0.74, 20.023], [2.964, 7.675, 23.867], [1.934, 0.667, 20.236], [8.575, 9.408, 19.872], [7.23, 2.405, 18.269], [9.512, 5.92, 23.515], [9.986, 5.983, 18.256], [8.217, 4.173, 23.889], [8.267, 9.431, 21.934], [0.652, 4.199, 18.545], [0.164, 0.67, 23.937], [1.969, 7.699, 20.258], [6.852, 0.675, 22.419], [9.99, 9.45, 18.337], [5.737, 2.424, 22.126], [6.848, 7.674, 22.416], [8.129, 7.376, 15.974], [9.684, 7.663, 20.076], [7.385, 9.398, 18.178], [3.775, 4.49, 14.497], [10.34, 2.726, 15.608], [0.585, 0.611, 16.459], [0.622, 7.93, 16.528], [10.14, 6.128, 15.594], [2.116, 9.575, 16.021], [3.214, 6.087, 16.011], [6.768, 5.422, 15.124], [8.043, 2.616, 12.083], [8.789, 4.422, 15.345], [4.716, 2.216, 18.113], [8.918, 9.425, 16.138], [3.239, 8.022, 15.068], [4.411, 4.223, 19.767], [3.714, 0.266, 15.183], [3.927, 2.484, 15.755], [5.16, 9.025, 14.603], [6.449, 0.29, 16.102]]}, "structure_after_r2SCAN": {"cell_angstrom": [10.5, 10.5, 29.0], "elements": "O O O Si O Si O Si O O O Si Si O Si O Si O O Si O O O Si Si O O O Si Si O Si O Si O Si O Si O Si O O Si O Si O O O O Si O O O O O O O O O O Si O Si O Si O O O O O Si O Hf Hf O Hf O O O O O O Hf O Hf Hf O Hf O Hf O O O O O Hf Hf Hf O O Hf O Hf O O O O Hf Hf O O O Hf O O O Hf O O Hf O O O Hf O O O O O O Hf O Hf O O O Hf O O Hf O O Hf O O O O Eu O O Eu Eu Eu La O O O La O O O La La O", "tags": "11101001101000111110100100000011100101010110010010110101001111001000111022211212212212111122111211121212112121212212112221222121211121221212122111111111111111111111", "positions_angstrom": [[9.168, 5.2, 12.19], [1.069, 9.523, 10.409], [4.642, 0.137, 9.651], [3.048, 6.274, 8.293], [9.153, 1.184, 14.926], [3.704, 4.766, 5.828], [3.866, 1.414, 7.339], [5.807, 9.797, 10.454], [9.453, 7.859, 11.283], [5.513, 8.206, 5.214], [5.796, 6.553, 10.219], [8.765, 9.824, 6.146], [5.03, 0.634, 8.155], [2.208, 0.648, 5.39], [10.036, 6.651, 12.254], [6.878, 0.405, 10.903], [5.692, 7.441, 8.834], [9.318, -0.0, 11.771], [8.918, 1.767, 9.49], [8.962, 6.721, 6.337], [3.687, 6.786, 11.798], [8.94, 5.704, 7.617], [10.147, 10.12, 5.302], [2.703, 4.212, 13.598], [7.987, 1.631, 8.133], [7.657, 6.452, 5.367], [0.04, 3.918, 8.774], [5.44, 9.821, 7.264], [5.764, 9.775, 5.657], [8.961, 4.293, 8.414], [5.331, 8.819, 11.676], [7.968, 0.926, 11.982], [0.923, 1.299, 9.094], [3.611, 1.467, 5.738], [2.461, 5.691, 5.225], [5.273, 7.099, 11.699], [8.666, 0.412, 7.336], [8.971, 3.822, 11.335], [1.766, 6.825, 7.472], [0.622, 10.183, 8.924], [6.324, 6.992, 7.411], [8.289, 4.342, 9.915], [2.48, 5.814, 11.304], [6.371, 1.542, 8.206], [6.106, 6.777, 5.805], [10.418, 3.052, 11.115], [8.414, 3.063, 7.484], [5.112, 5.533, 5.402], [2.823, 5.871, 17.988], [1.471, 6.856, 5.863], [6.435, 8.801, 9.34], [9.577, 9.643, 9.226], [4.819, 0.511, 5.062], [1.006, 6.386, 11.633], [8.879, 8.308, 6.742], [2.186, 2.758, 14.108], [3.632, 4.993, 7.449], [3.628, 3.132, 5.416], [9.926, 7.19, 13.751], [2.696, 4.348, 11.969], [9.934, 9.314, 10.792], [6.144, 6.721, 12.989], [1.202, 9.896, 5.808], [1.726, 8.403, 5.329], [7.549, 1.271, 14.871], [1.096, 9.805, 7.413], [4.09, 7.516, 8.492], [7.354, 10.024, 5.329], [6.717, 2.637, 14.922], [2.592, 5.68, 9.702], [10.445, 2.474, 9.591], [10.402, 6.494, 5.596], [5.051, 9.277, 23.182], [10.308, 9.272, 23.194], [6.197, 0.524, 23.616], [4.226, 9.16, 19.387], [2.773, 2.245, 17.93], [1.271, 2.272, 21.798], [2.839, 9.357, 17.938], [6.523, 5.776, 21.797], [6.194, 4.026, 23.612], [7.928, 7.571, 19.864], [5.047, 5.773, 23.182], [9.053, 2.272, 21.612], [6.716, 0.464, 18.223], [2.388, 0.524, 22.08], [7.864, 3.97, 19.975], [1.385, 7.548, 18.338], [10.716, 2.359, 17.93], [9.19, 5.8, 19.5], [1.274, 9.273, 21.799], [9.049, 5.775, 21.611], [5.251, 7.226, 19.131], [10.357, 4.076, 19.725], [5.192, 0.444, 19.694], [2.383, 7.522, 22.076], [6.652, 3.842, 18.173], [4.057, 2.17, 19.474], [1.516, 4.226, 16.366], [3.757, 0.528, 23.555], [1.359, 0.62, 18.305], [0.95, 7.518, 23.61], [4.026, 5.756, 19.576], [6.193, 7.524, 23.613], [5.887, 7.102, 16.081], [7.879, 0.506, 19.945], [9.012, 0.524, 23.573], [6.958, 7.589, 17.7], [5.048, 2.273, 23.184], [7.253, 0.496, 13.402], [3.796, 5.77, 21.593], [2.661, 4.009, 19.947], [2.385, 4.022, 22.077], [3.802, 9.284, 21.595], [5.553, 4.505, 16.621], [6.528, 9.277, 21.803], [9.28, 2.328, 19.508], [7.688, 5.637, 18.054], [3.754, 4.025, 23.551], [10.305, 2.269, 23.194], [1.268, 5.771, 21.794], [1.934, 5.516, 14.188], [9.008, 7.524, 23.568], [7.639, 4.024, 22.094], [0.95, 4.021, 23.612], [5.627, 9.28, 17.87], [3.801, 2.271, 21.594], [10.403, 0.602, 19.733], [3.754, 7.526, 23.545], [2.656, 0.566, 19.932], [9.335, 9.264, 19.589], [7.96, 2.254, 17.966], [10.303, 5.77, 23.193], [10.672, 5.851, 17.99], [9.007, 4.023, 23.568], [9.057, 9.281, 21.612], [1.377, 4.079, 18.311], [0.955, 0.521, 23.615], [2.751, 7.565, 19.95], [7.643, 0.525, 22.097], [10.764, 9.297, 18.086], [6.528, 2.274, 21.804], [7.638, 7.525, 22.094], [8.501, 7.432, 16.241], [10.441, 7.51, 19.804], [8.159, 9.379, 17.941], [4.218, 4.379, 14.254], [10.841, 2.551, 15.43], [1.079, 0.476, 16.206], [1.382, 7.701, 16.299], [10.598, 5.96, 15.545], [2.681, 9.51, 15.637], [3.705, 6.066, 15.749], [7.117, 5.13, 14.833], [8.108, 2.58, 12.022], [9.185, 4.274, 15.216], [5.444, 2.073, 17.86], [9.522, 9.4, 15.954], [3.8, 7.955, 14.632], [5.148, 4.063, 19.479], [4.382, 0.222, 15.029], [4.352, 2.418, 15.663], [5.778, 8.909, 14.42], [7.08, 0.163, 15.988]]}, "run_times": ["melt and quench of 2 cells with the learned potential PET-MAD, 64 runs (164 atoms): 2,066 to 4,894 s each on 4 vCPUs (AMD EPYC, Intel Xeon).", "r²SCAN relaxation in VASP, 127 runs (164 atoms): 2,316 to 6,812 s each on 16 vCPUs (AMD EPYC, Intel Xeon).", "HSE06 single point in VASP, 4 runs (164 atoms): 1,960 to 2,099 s each on 16 vCPUs (AMD EPYC)."]}